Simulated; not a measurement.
{"formula": "SrPdCuGa2", "space_group": "P4/nmm", "property": "orbital make-up of the electronic states", "method": {"name": "r²SCAN, with Löwdin's projections of the states", "program": "our DFT code", "known_error": "In our tests on 61 crystals, our DFT code and VASP agreed within 0.05 eV on a centre and 1 point on a share nine times in ten, but another choice of orbitals often changes a share by 10 to 60% of itself, and typically moves a centre by 0.1 eV, or by 0.3 for an early metal's d and 0.7 for a metal's p."}, "notes": ["Our DFT code projects the states on free atoms' orbitals, made orthogonal by Löwdin's method, and our own script averages over energy, so counts and shares are approximate.", "A shell's centre is the mean energy of the middle 80% of its filled states, over all its element's atoms, and its marks are the means around their 10% and 90% points. Its count includes its share of the bonds, so a formally empty shell has one too.", "Energies are from the Fermi level, and states are counted down to −12 eV, or −17 for Ga 4s and Ga 4p. A shell may have gaps between its marks, so its centre is a mean and needn't be a level. Weight in a distant band can pull a mark far out, and the centre too.", "Densities of states are of both spins, and are converged to about 5%, except beside narrow peaks and in dips. Those at the Fermi level are averaged over about 0.1 eV, so beside a steep edge they take in its tail.", "The rest of the states lies in shells that aren't named, such as most elements' outer s, or in no orbital, as between the atoms. Most metals' empty p shells aren't projected on, so their neighbours' counts and shares take in part of that weight.", "The empty d shell of Sr is projected on for the shares, and not for the counts.", "The d shell of Sr is wide enough to take in part of the neighbours' states, so its weight at the Fermi level can be too high."], "structure": {"origin_choice": 2, "cell": {"a": 4.24, "c": 10.651}, "sites": [["Sr", "2c", 0.25, 0.25, 0.2558], ["Pd", "2a", 0.75, 0.25, 0], ["Cu", "2c", 0.25, 0.25, 0.6279], ["Ga", "2b", 0.75, 0.25, 0.5], ["Ga", "2c", 0.25, 0.25, 0.8691]], "relaxed_in": "r²SCAN", "starting_structure": "a calculated one from the Open Quantum Materials Database"}, "values": {"filled_shells": {"Pd 4d": {"electrons_per_atom": 9.3, "centre_eV": -3.42, "lower_mark_eV": -4.8, "upper_mark_eV": -2.3}, "Cu 3d": {"electrons_per_atom": 9.7, "centre_eV": -3.23, "lower_mark_eV": -3.8, "upper_mark_eV": -2.6}, "Ga 4s": {"electrons_per_atom": 1.4, "centre_eV": -6.23, "lower_mark_eV": -8.4, "upper_mark_eV": -1.6}, "Ga 4p": {"electrons_per_atom": 2.5, "centre_eV": -2.54, "lower_mark_eV": -5.8, "upper_mark_eV": -0.3}}, "states_at_the_fermi_level_per_eV_per_atom": 0.5, "mean_states_per_eV_per_atom_in_ranges_from_the_fermi_level": {"−1.5 to 0 eV": 0.42, "−0.3 to 0 eV": 0.46, "0 to 0.3 eV": 0.46, "0 to 1.5 eV": 0.42}, "shares_at_the_fermi_level_percent": {"Ga 4p": 46, "Sr 4d": 20, "Pd 4d": 16, "Cu 3d": 4, "Ga 4s": 4, "the rest": 10}, "states_at_the_fermi_level_per_eV_per_atom_of_its_element": {"Sr 4d": 0.5, "Pd 4d": 0.39, "Cu 3d": 0.11, "Ga 4s": 0.05, "Ga 4p": 0.58}}, "ground_state": {"method": "r²SCAN", "program": "our DFT code", "energy_above_hull_meV_per_atom": 35, "magnetic_order": "none"}, "notes_on_the_results": {"notes": ["Within 1.5 eV of the Fermi level the density of states, per eV and atom and averaged over about 0.1 eV, is highest (0.50) at the Fermi level. Within 1.5 eV of the Fermi level it is lowest (0.30) at −0.95 eV."]}, "run_times": {"this_property": ["Our DFT code, r²SCAN single point with density of states, 2 runs (10 atoms, 324 k-points, 1,792-point k-mesh for the density of states): 24 to 26 s each on 16 vCPUs (AMD EPYC).", "Of these, the runs added for the analysis of the shells (methods run: r²SCAN) used 6.9 vCPU-minutes.", "Of these, the runs added for the analysis of the Fermi level (methods run: r²SCAN) used 6.4 vCPU-minutes.", "A calculation may also rest on runs that weren't added for it."]}}